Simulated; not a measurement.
{"formula": "Ti2(SO4)3", "space_group": "P-1", "property": "electronic permittivity and Born charges", "method": {"name": "HSE06 perturbation theory, with the ions held, on the structure from r²SCAN+U (U = 1.4 eV on Ti), in its magnetic order", "program": "dft", "known_error": "In our tests of HSE06 on 15 magnetic insulators, beside four in which it gave no value or didn't finish, the electronic permittivity was typically 6% from the measured one, and no crystal's mean error was much over 10%, except in two compounds of Eu, whose values were 20 and 51% too high."}, "notes": ["The indices and the reflectance, at normal incidence, hold well below the gap and above the vibrations, and the polarisability is by Clausius and Mossotti's relation. A single permittivity is a mean over directions, and the single index and the reflectance follow from the mean electronic permittivity. The principal indices are listed lowest first, and the birefringence is their spread.", "Tensors have x along a and y in the plane of a and b, and a Born tensor is that of the atom at its site's listed position, with a row for each direction of the field. An element's sites are numbered in the structure's order.", "The structure's stability wasn't tested in HSE06.", "The remaining notes are on the crystal's structure and ground state.", "r²SCAN+U can choose the wrong magnetic order, or give one to a crystal that really has none.", "A U can give moments to a compound with one d electron that really has none, as it does the metal SrVO₃, and VO₂, whose ions really pair.", "With a U, an order of the d orbitals can distort a crystal far more than it really does."], "caution": "The crystal's structure or ground state is in some doubt; see the notes after the results.", "structure": {"cell": {"a": 8.4, "b": 8.406, "c": 8.924, "alpha": 62.94, "beta": 62.1, "gamma": 60.76}, "sites": [["Ti", "2i", 0.1438, 0.1425, 0.068], ["Ti", "2i", 0.3526, 0.3543, 0.4474], ["S", "2i", 0.0325, 0.4677, 0.2471], ["S", "2i", 0.2524, 0.9631, 0.7497], ["S", "2i", 0.4512, 0.7551, 0.2557], ["O", "2i", 0.02, 0.62, 0.0794], ["O", "2i", 0.1136, 0.2809, 0.2156], ["O", "2i", 0.1171, 0.893, 0.762], ["O", "2i", 0.1598, 0.4769, 0.3101], ["O", "2i", 0.1601, 0.5143, 0.6202], ["O", "2i", 0.2042, 0.9848, 0.9234], ["O", "2i", 0.2339, 0.1514, 0.6142], ["O", "2i", 0.2622, 0.8891, 0.2363], ["O", "2i", 0.3949, 0.2007, 0.907], ["O", "2i", 0.4511, 0.83, 0.7054], ["O", "2i", 0.465, 0.7685, 0.4083], ["O", "2i", 0.4657, 0.5593, 0.2892]], "relaxed_in": "r²SCAN+U (U = 1.4 eV on Ti)", "starting_structure": "a calculated one from the Materials Project"}, "values": {"electronic_permittivity": 2.72, "refractive_index": 1.65, "principal_refractive_indices": [1.638, 1.644, 1.664], "birefringence": 0.027, "reflectance_below_the_gap": 0.06, "electronic_polarisability_Å3_per_formula_unit": 20.2, "electronic_permittivity_tensor": [[2.71, 0.03, 0.01], [0.03, 2.75, 0], [0.01, 0, 2.69]], "born_charges_e": [{"site": "Ti1", "mean": 4.21, "tensor": [[3.98, -0.02, 0.1], [0.53, 4.44, 0.26], [0.3, 0.36, 4.21]]}, {"site": "Ti2", "mean": 4.2, "tensor": [[4.27, -0.35, -0.16], [0.69, 4.18, -0.32], [-0.09, -0.24, 4.16]]}, {"site": "S1", "mean": 4.44, "tensor": [[4.42, 0.32, 0.55], [-0.59, 4.66, 0.06], [0.38, 0.89, 4.25]]}, {"site": "S2", "mean": 4.33, "tensor": [[4.12, 0.68, 0.03], [-0.23, 4.54, 0.44], [-0.94, 0.07, 4.32]]}, {"site": "S3", "mean": 4.35, "tensor": [[4.62, 0.64, -0.21], [-0.42, 4.25, -0.36], [0.28, -1.08, 4.16]]}, {"site": "O1", "mean": -1.7, "tensor": [[-1.12, 0.41, -0.59], [0.44, -1.83, 1.05], [-0.48, 0.78, -2.15]]}, {"site": "O2", "mean": -2.0, "tensor": [[-1.23, -0.69, -0.39], [-0.74, -3.31, -0.94], [-0.53, -1.22, -1.46]]}, {"site": "O3", "mean": -1.71, "tensor": [[-2.81, -0.45, 0.66], [-0.51, -1.07, -0.02], [0.97, 0.04, -1.25]]}, {"site": "O4", "mean": -1.87, "tensor": [[-3.23, 0.05, -1.05], [0.2, -0.98, 0.09], [-1.16, -0.02, -1.4]]}, {"site": "O5", "mean": -1.72, "tensor": [[-1.52, 0.45, 0.66], [0.61, -1.65, -0.85], [0.71, -0.83, -1.98]]}, {"site": "O6", "mean": -1.86, "tensor": [[-1.29, -0.68, -0.71], [-0.52, -1.81, -1.16], [-0.51, -1.09, -2.47]]}, {"site": "O7", "mean": -1.8, "tensor": [[-1.18, -0.45, 0.42], [-0.45, -2.13, 1.08], [0.55, 1.1, -2.09]]}, {"site": "O8", "mean": -1.76, "tensor": [[-1.84, 0.93, -0.43], [1.09, -2.15, 0.68], [-0.68, 0.95, -1.31]]}, {"site": "O9", "mean": -1.72, "tensor": [[-2.06, -0.03, 1.29], [0.06, -0.91, -0.03], [1.02, 0.09, -2.18]]}, {"site": "O10", "mean": -1.75, "tensor": [[-1.3, 0.64, 0.26], [0.91, -2.6, -0.8], [0.6, -0.92, -1.35]]}, {"site": "O11", "mean": -1.69, "tensor": [[-2.04, -0.21, -1.11], [-0.03, -0.99, 0], [-1.06, -0.02, -2.03]]}, {"site": "O12", "mean": -1.96, "tensor": [[-1.79, -1.25, 0.69], [-1.03, -2.64, 0.84], [0.63, 1.13, -1.44]]}]}, "ground_state": {"method": "r²SCAN+U", "program": "dft", "energy_above_hull_meV_per_atom": 9, "magnetic_order": "ferromagnetic", "kind_of_order_is_decided_in_this_method": false}, "notes_on_the_results": {"notes": ["The remaining notes are on the crystal's structure and ground state.", "The crystal's relaxation began in space group R-3 with 34 atoms in the primitive cell, and didn't keep that symmetry.", "The magnetic order is undecided, since the lowest states are too close to rank with confidence.", "The gap depends on the order: in r²SCAN+U and on the same k-points, another state, with opposed spins and no net moment, has a gap that is 0.07 eV wider."]}, "run_times": {"this_property": ["HSE06 single point (34 atoms, 12 k-points, spin-polarised): 13 min on 16 vCPUs (AMD EPYC).", "HSE06 DFPT permittivity and Born charges with their ground state (34 atoms, 12 k-points, spin-polarised): 68 min on 32 vCPUs (AMD EPYC).", "Together these used 40 vCPU-hours."]}}